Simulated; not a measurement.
{"formula": "YVO4", "space_group": "I4_1/amd", "property": "electric field gradients and quadrupole couplings", "method": {"name": "r²SCAN", "program": "dft", "known_error": "In our tests on 74 crystals, 83 quadrupole couplings of various elements lay typically 10% from the measured ones, and within 25% four times in five, though small ones can be far off."}, "notes": ["The gradients are for atoms at rest. Vzz is the tensor's principal value of largest size. A coupling is the size of eQVzz/h, for the isotope's tabulated quadrupole moment Q (Stone, IAEA, INDC(NDS)-0833, 2021).", "The remaining notes are on the crystal's structure and ground state.", "In our tests on thirteen oxides of pentavalent V, the gap in r²SCAN was from 13% narrower than the measured one to 30% wider, and more often wider."], "caution": "The crystal's structure or ground state is in some doubt; see the notes after the results.", "structure": {"origin_choice": 2, "cell": {"a": 7.129, "c": 6.284}, "sites": [["Y", "4a", 0, 0.75, 0.125], ["V", "4b", 0, 0.25, 0.375], ["O", "16h", 0, 0.066, 0.2014]], "relaxed_in": "r²SCAN", "starting_structure": "a measured one from the Crystallography Open Database"}, "values": {"sites": {"Y": {"Vzz_1e21_V_per_m2": 4.08, "asymmetry": 0.0}, "V": {"Vzz_1e21_V_per_m2": -4.04, "asymmetry": 0.0, "Vzz_axis": "along c", "isotope": "51V", "quadrupole_coupling_size_MHz": 5.08, "highest_NQR_line_MHz": 1.09}, "O": {"Vzz_1e21_V_per_m2": 1.96, "asymmetry": 0.75, "isotope": "17O", "quadrupole_coupling_size_MHz": 1.21, "highest_NQR_line_MHz": 0.335}}}, "ground_state": {"method": "r²SCAN", "program": "dft", "energy_above_hull_meV_per_atom": 0, "magnetic_order": "none"}, "notes_on_the_results": {"notes": ["By Löwdin's projections, V's d orbitals hold 3.27 electrons, and dxy + dx²−y² − (dxz + dyz)/2 − dz² is −0.01, with z along the axis of Vzz. These counts move charge from anions to cations, so they compare only between sites with like neighbours, and to about 0.03 electron. A positive imbalance makes Vzz more positive, but uneven p orbitals, which aren't counted, often outweigh it.", "The remaining notes are on the crystal's structure and ground state.", "Only estimates put some other structures of this formula higher, so one may still be lower. They rest on stored DFT results in the DFT code's r²SCAN and the DFT code's r²SCAN+rVV10, shifted by a fit to the scale of the DFT code's r²SCAN. Only the shift depends on structures that a learned potential relaxed."]}, "run_times": {"this_property": ["r²SCAN single point with electric field gradients (12 atoms, 256 k-points): 5 s on 4 vCPUs (AMD EPYC).", "r²SCAN single point (12 atoms, 256 k-points): 14 s on 4 vCPUs (Intel Xeon).", "Together these used 76 vCPU-seconds."]}}